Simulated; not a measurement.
{"formula": "VMn2Ga5", "space_group": "I4/mmm", "property": "Bader charges", "method": {"name": "r²SCAN, with Bader's analysis of the density", "program": "our DFT code", "known_error": "In our tests on over 100 crystals, our DFT code's and VASP's mean charges of an element differed by 0.01 e in the median, and by about 0.3 e at most, in perchlorates, where our DFT code's match a calculation with all the electrons."}, "notes": ["A Bader charge is not an oxidation state: in a salt it's usually smaller, and in an alloy it also counts how the atoms share the space.", "Our own script averages the atoms' charges, and gives any maximum of the density on a bond between two like atoms of a non-metal or metalloid to those atoms.", "Electrons between the atoms, as in an electride, count as an atom's unless the density has a maximum there.", "The remaining notes are on the crystal's structure and ground state.", "r²SCAN can give a metal moments that are too large, or that the real one lacks, and can choose the wrong order."], "values": {"mean_charges_e": {"V": 0.84, "Mn": 0.3, "Ga": -0.29}, "mean_basin_volumes_Å3": {"V": 11.8, "Mn": 12.5, "Ga": 15.8}}, "structure": {"cell": {"a": 3.897, "c": 15.225}, "sites": [["V", "2a", 0, 0, 0], ["Mn", "4e", 0, 0, 0.2423], ["Ga", "2b", 0, 0, 0.5], ["Ga", "8g", 0, 0.5, 0.1303]], "relaxed_in": "r²SCAN", "starting_structure": "a calculated one from the Alexandria database"}, "ground_state": {"method": "r²SCAN", "program": "our DFT code", "energy_above_hull_meV_per_atom": 81, "magnetic_order": "ferrimagnetic"}, "run_times": {"this_property": ["Our DFT code, r²SCAN single point with Bader charges (8 atoms, 800 k-points, spin-polarised): 56 s on 4 vCPUs (Intel Xeon)."]}}